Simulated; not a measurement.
{"formula": "AgMgSnSe4", "space_group": "Imma", "property": "band gap", "method": {"name": "HSE06, without phonons or spin–orbit coupling, but for the values that name the coupling", "program": "dft", "known_error": "In our tests HSE06 closed several narrow gaps, of up to 0.3 eV, and an optical one of 0.75 eV. A zero can also be false where the real crystal has a lower symmetry."}, "notes": ["The calculation keeps the crystal's symmetry, so it could miss a gap that needs orbitals or charges to order, or atoms to pair."], "values": {"band_gap_eV": 0.0, "band_gap_with_spin_orbit_eV": 0.0}, "structure": {"cell": {"a": 8.271, "b": 8.359, "c": 9.645}, "sites": [["Ag", "4e", 0, 0.25, 0.5918], ["Mg", "4a", 0, 0, 0], ["Sn", "4c", 0.25, 0.25, 0.25], ["Se", "8h", 0, 0.033, 0.2775], ["Se", "8i", 0.2033, 0.25, -0.0223]], "relaxed_in": "r²SCAN+rVV10", "starting_structure": "a calculated one from the Alexandria database"}, "ground_state": {"method": "r²SCAN+rVV10", "program": "dft", "energy_above_hull_meV_per_atom": 98, "band_gap_eV": 0.0, "band_gap_with_spin_orbit_eV": 0.0, "magnetic_order": "none"}, "notes_on_the_results": {"notes": ["When HSE06 is made self-consistent with spin–orbit coupling, there is still no gap."]}, "run_times": {"this_property": ["HSE06 single point with band energies (14 atoms, 4×4×4 k-mesh, bands at 2 k-points): 52 s on 16 vCPUs (AMD EPYC).", "HSE06 single point (14 atoms, 4×4×4 k-mesh): 38 s on 16 vCPUs (AMD EPYC).", "r²SCAN+SOC single point with band energies (14 atoms, 96 k-points, with a search for the band edges over many further k-points): 31 s on 16 vCPUs (AMD EPYC).", "HSE06+SOC single point (14 atoms, 4×4×4 k-mesh): 4.4 min on 32 vCPUs (AMD EPYC).", "r²SCAN single point (14 atoms, 3×3×3 k-mesh): 11 s on 4 vCPUs (Intel Xeon).", "r²SCAN single point (14 atoms, 288 k-points): 14 s on 16 vCPUs (AMD EPYC).", "r²SCAN single point with band energies (14 atoms, 5×5×5 k-mesh, bands at 153 k-points): 22 s on 16 vCPUs (AMD EPYC).", "Together these used 3.1 vCPU-hours."]}}